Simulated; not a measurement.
{"formula": "HgInS", "space_group": "C2/m", "property": "band gap", "method": {"name": "HSE06, without phonons or spin–orbit coupling, but for the values that name the coupling", "program": "dft", "known_error": "In our tests on 150 semiconductors to which it gave 1 to 4 eV, HSE06 missed the measured gap by 0.3 eV on average, and was up to about 1 eV too narrow in ionic ones."}, "notes": ["HSE06's band edges were sought on its k-mesh, at points where the ground state's bands lie at or near their edges, and where its own levels pointed to a narrower gap. So a place that symmetry doesn't fix is usually taken from those bands, and is only rough.", "The change that spin–orbit coupling makes to the gap is from HSE06 made self-consistent with it.", "Coordinates of k are in the reciprocal axes of the conventional cell."], "values": {"band_gap_eV": 1.15, "gap_type": "indirect", "valence_top_at": "near k = (0, 0.31, 0.5)", "conduction_bottom_at": "near k = (1, 0.44, −0.5)", "least_direct_gap_eV": 1.8, "least_direct_gap_at": "zone-boundary point k = (0, 0, 0.5)", "band_gap_with_spin_orbit_eV": 1.1, "least_direct_gap_with_spin_orbit_eV": 1.7}, "structure": {"cell": {"a": 11.023, "b": 3.853, "c": 8.397, "beta": 111.39}, "sites": [["Hg", "4i", 0.1252, 0, 0.4401], ["In", "4i", 0.1028, 0, 0.9429], ["S", "4i", 0.3283, 0, 0.1978]], "relaxed_in": "r²SCAN+rVV10", "starting_structure": "a calculated one from the Alexandria database"}, "ground_state": {"method": "r²SCAN+rVV10", "program": "dft", "energy_above_hull_meV_per_atom": 82, "band_gap_eV": 1.03, "band_gap_with_spin_orbit_eV": 0.99, "magnetic_order": "none"}, "run_times": {"this_property": ["HSE06 single point with band energies, 2 runs (6 atoms): 21 s (25 k-points, bands at 3 k-points) and 48 s (135 k-points, bands at 10 k-points) on 16 vCPUs (Intel Xeon).", "HSE06+SOC single point with band energies (6 atoms, 25 k-points, bands at 3 k-points): 85 s on 16 vCPUs (Intel Xeon).", "Together these used 41 vCPU-minutes."]}}